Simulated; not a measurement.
{"property": "adsorption energy", "adsorbate": "pyridine", "adsorbate_name": "pyridine", "adsorbate_formula": "C5H5N", "surface": "bare NiAl(110)", "series": ["Adsorption of aromatic rings on bare NiAl(110), changing the ring", "Adsorption of pyridine on bare silicides and aluminides, changing the compound"], "definition": "The energy of the slab with one adsorbate, less those of the relaxed clean slab and the free adsorbate, so that a negative one means binding. It has no zero-point, thermal or spin–orbit term.", "method": "Plane-wave PAW DFT, with a dipole correction and Gaussian smearing of 0.2 eV, extrapolated to none. r²SCAN+rVV10 relaxed the slabs at a cutoff of 570 eV with a shifted 2×2 mesh, and their energies are single points with a Γ-centred 3×3 mesh. rev-vdW-DF2 and vdW-DF2 each relaxed the lowest structure and its references again, with no search of its own (so a looser form may be lower in it) and with the slab scaled to its own lattice, at 510 eV (570 for vdW-DF2). The free adsorbate is in a box, at Γ with 0.01 eV of smearing, relaxed from a conformer that the learned potential OrbMol chose. The DFT code's cutoffs are the middle of a smooth edge, and its single points have its search for lower electronic states. The slab's runs have no spin.", "slab": "The slab was cut from the bulk crystal, with 4 atomic layers. The lowest 2 are held at the bulk's places. Its cell has 32 Ni and 32 Al, and one adsorbate on one side, which is 1.08 per nm².", "search": "The learned potential PET-MAD with D3 and another learned potential proposed poses from 240 starts and 64 further moves. DFT took a few steps in 10 trials, and went on to relax 3. The search was for the whole molecule, and didn't look for its reactions, whose products may lie much lower. Starts were put in contact, so a barrier may lie between the gas and a structure here.", "known_errors": "Against 16 measured energies of NH₃ and small organic molecules on Cu, Ag, Au and Pt, r²SCAN+rVV10 failed our check. It missed them by 0.22 eV on average (31% of their mean), always binding too strongly, and changes between like cases by 0.22 eV (42%). The other methods' errors in the energies were 11% in rev-vdW-DF2, 34% in vdW-DF2 and 55% in RPBE (4 cases). Against the RPA on its own structures, on Cu, Ru, Mo and TiN, r²SCAN+rVV10 bound molecules more strongly by 0.42 eV on average (44%, in 38 cases), and atoms and radicals by 0.45 eV (12%, in 17). rev-vdW-DF2 did so by 21% and 13%. In 70 random cases, two searches that were at least as thorough as this one differed by over 0.05 eV in five (by up to 1.2 eV, or about 50%), and in a sixth only one of them found a minimum with the molecule whole. So a lower structure is missed in a few per cent or more. In 25 cases, 1.3 to 2 times the area moved the energy by 0.02 eV on average (1%), and 0.19 at most. On ten metallic faces two more held layers moved CO's and O's energies by 0.06 eV on average (2%), and by 0.13 at most.", "adsorption_energy_eV": {"r²SCAN+rVV10": -1.13, "rev-vdW-DF2": -1.04, "vdW-DF2": -0.79}, "agreement": "The 3 functionals agree on the sign. They span 0.34 eV, or 30% of r²SCAN+rVV10's value.", "log10_of_the_desorption_rate_per_s": {"about": "Only an estimate, which takes the binding energy for the barrier. Its prefactor of 1e16 per second is assumed, and could be off by two or three powers of ten. Each 0.1 eV of error in the energy is about another, and r²SCAN+rVV10 mostly binds too strongly, so the true rate is probably higher, and may lie outside the range. A reaction may come first.", "150 °C": {"r²SCAN+rVV10": 3, "range_over_the_functionals": [3, 7]}, "300 °C": {"r²SCAN+rVV10": 6, "range_over_the_functionals": [6, 9]}}, "in_r²SCAN+rVV10": {"geometry": {"about": "A bond here is a distance within 0.4 Å of the sum of two covalent radii, or 0.3 Å with H.", "binding": "Its N is bonded to 1 Al of the surface.", "bonds_to_the_surface": {"adsorbate N (which had bonds to 2 C) to surface Al": {"ang": [2.08], "bond_index_ICOBI": [0.41]}}, "height_of_its_lowest_N_over_the_outermost_Al_and_Ni_ang": 2.4, "angles_free_and_adsorbed_deg": {"at its bonded N": [[117.1], [118.9]]}, "largest_move_in_the_slab_but_for_H_ang": {"Al": 0.23}, "shortest_distance_to_its_periodic_images_ang": 5.69}, "parts_of_the_energy_eV": {"straining_the_slab": 0.11, "straining_the_adsorbate": 0.03, "between_its_periodic_images_without_the_slab": 0.01, "joining_the_two_in_those_shapes": -1.28}, "rVV10's_term_within_the_whole_eV": -0.3, "bader_charges_e": {"net_on_the_adsorbate's_atoms": -0.1, "at_its_closest_bonds_before_and_after": {"adsorbate N (which had bonds to 2 C)": [-1.24, -1.48], "surface Al": [1.51, 1.82]}}, "dipole_of_the_free_adsorbate_debye": 2.27, "work_function_clean_and_covered_eV": [4.87, 3.11], "other_relaxed_structures": [{"binding": "No atom of it is within bonding distance of the surface, and it has no ordinary hydrogen bond.", "energy_from_the_same_zero_eV": -0.49}], "structure": {"about": "In Å, from the slab's nearest atom, with z along the outward normal.", "cell_ang": [[11.43, 0.0, 0.0], [-5.715, 8.082, 0.0], [0.0, 0.0, 27.0]], "adsorbate": ["C -0.06 0.01 4.85", "C 0.48 -1.06 4.15", "C 0.48 -1.03 2.77", "N -0.01 0.01 2.08", "C -0.53 1.05 2.75", "C -0.57 1.09 4.13", "H -0.07 0.02 5.93", "H 0.89 -1.92 4.66", "H 0.88 -1.84 2.17", "H -0.91 1.86 2.13", "H -1.00 1.95 4.63"], "nearest_atoms_of_the_slab": ["Al 0.00 0.00 0.00", "Ni -1.44 2.02 -0.45", "Ni 1.43 -2.02 -0.45", "Al 0.00 4.04 -0.25", "Al 0.00 -4.04 -0.24", "Ni 1.43 2.02 -0.44", "Ni -1.43 -2.02 -0.44", "Al -2.87 0.00 -0.26", "Al 2.87 0.00 -0.25", "Al -2.86 4.04 -0.24"]}}, "as_the_other_functionals_relaxed_it": {"rev-vdW-DF2": {"lattice_longer_by_percent": 0.8, "bond_from_its_N_to_Al_ang": 2.09}, "vdW-DF2": {"lattice_longer_by_percent": 2.8, "bond_from_its_N_to_Al_ang": 2.14}}, "orbital_levels_from_the_vacuum_eV": {"about": "An empty level within 1.2 eV of the vacuum is left out.", "r²SCAN+rVV10": {"free_adsorbate": {"highest_filled": -6.22, "lowest_empty": -1.66}}}, "runs_below": "They are those on the slab with its adsorbate, and any that ran out of memory. The references' had like inputs, and are left out with their warnings. The first steps were stopped after six on purpose, which the DFT code can call a failure.", "run_times": ["relaxations with a learned potential, and not DFT (75 atoms): 37 s on one shared H100.", "search for poses with the learned potential PET-MAD-S 1.6.0 and D3 (75 atoms): 1,141 s on 16 vCPUs (AMD EPYC).", "r²SCAN+rVV10 first steps from several poses in the DFT code, 3 runs (75 atoms): 243 to 723 s each on 8 vCPUs (AMD EPYC, Intel Xeon).", "r²SCAN+rVV10 relaxation, 3 runs (75 atoms): 52 to 510 s each on 8 vCPUs (AMD EPYC).", "r²SCAN+rVV10 single point, 2 runs (75 atoms): 221 to 388 s each on 8 vCPUs (AMD EPYC).", "rev-vdW-DF2 relaxation (75 atoms): 228 s on 8 vCPUs (AMD EPYC).", "rev-vdW-DF2 single point (75 atoms): 79 s on 8 vCPUs (AMD EPYC).", "vdW-DF2 relaxation (75 atoms): 457 s on 8 vCPUs (AMD EPYC).", "vdW-DF2 single point (75 atoms): 64 s on 8 vCPUs (AMD EPYC)."]}